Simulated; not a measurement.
{"formula": "PtCOCl2", "space_group": "P4_2/m", "property": "band gap", "method": {"name": "HSE06, without phonons or spin–orbit coupling, but for the values that name the coupling", "program": "dft"}, "notes": ["If this gap lies between the filled and the empty d levels of Pt, excitations within that shell can absorb light far below it.", "The change that spin–orbit coupling makes to the gap is from HSE06 made self-consistent with it."], "values": {"band_gap_eV": 2.82, "gap_type": "direct", "valence_top_at": "M", "conduction_bottom_at": "M", "least_direct_gap_eV": 2.82, "band_gap_with_spin_orbit_eV": 2.81, "least_direct_gap_with_spin_orbit_eV": 2.81}, "structure": {"cell": {"a": 10.65, "c": 3.667}, "sites": [["Pt", "4j", 0.1151, 0.3815, 0], ["C", "4j", 0.1234, 0.2112, 0], ["O", "4j", 0.1304, 0.1044, 0], ["Cl", "4j", 0.1063, 0.6037, 0], ["Cl", "4j", 0.3278, 0.3893, 0]], "relaxed_in": "r²SCAN+rVV10", "starting_structure": "a calculated one from the Materials Cloud three-dimensional crystals database, as copied in the data set Massive Atomic Diversity"}, "ground_state": {"method": "r²SCAN+rVV10", "program": "dft", "energy_above_hull_meV_per_atom": 88, "band_gap_eV": 1.78, "band_gap_with_spin_orbit_eV": 1.77, "magnetic_order": "none"}, "run_times": {"this_property": ["HSE06 single point with band energies (20 atoms, 32 k-points, bands at 1 k-point): 89 s on 16 vCPUs (AMD EPYC).", "HSE06 single point (20 atoms, 12 k-points): 35 s on 16 vCPUs (AMD EPYC).", "HSE06+SOC single point (20 atoms, 12 k-points): 4.3 min on 16 vCPUs (AMD EPYC).", "Together these used 1.7 vCPU-hours."]}}